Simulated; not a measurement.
{"formula": "FeRh2Ir2", "space_group": "Immm", "property": "magnetocrystalline anisotropy and orbital moments", "method": {"name": "r²SCAN with spin–orbit coupling, in the projected form, by second variation, summed by tetrahedra", "program": "dft", "known_error": "On 20 ferromagnetic metals in our tests, given their measured structures and orders, it had the measured easy direction for 16 and the anisotropy constant within a factor of two for 10, but another order can reverse its sign. r²SCAN has no unique form for spins that can tilt. On 60 random magnets with small cells, in the DFT code but with smearing, older PAW data and coarser k-meshes, the spin–orbit part in its multicollinear form, which we trust less, differed from the projected form's by a median of 21%, and had the other sign for 6. In the projected form, second variation came within 10% of self-consistent runs for 56 of the 58 of those that had both."}, "notes": ["In the calculated order, spins are opposed in all of the Fe–Fe pairs at 2.71 Å and in none at 3.73 Å. The real crystal's pattern can be another.", "With so heavy an element, second variation can be a third off a self-consistent result.", "The anisotropy is for 0 K, and includes the dipolar energy. We haven't tested the orbital moments against measurements.", "The remaining notes are on the crystal's structure and ground state.", "r²SCAN puts the magnetic metals Cr, Fe and Co too low in energy beside many of their compounds, so one that has been made can seem unstable, most of all where that element is among its competing phases.", "A non-collinear magnetic order, of which none was calculated, may be lower.", "r²SCAN can give a metal moments that are too large, or that the real one lacks, and can choose the wrong order."], "values": {"anisotropy_constant_MJ_per_m3": 1.01, "anisotropy_energy_meV_per_magnetic_atom": 0.43, "easy_axis": "[0.86 0 1]", "hard_axis": "[1 0 −0.03]", "direction_is_clear_of_the_k_point_error": true, "orbital_moments_μB": {"spins along [0.86 0 1]": {"Fe": 0.118, "Rh": -0.004, "Ir": 0.006}, "spins along b": {"Fe": 0.096, "Rh": 0.006, "Ir": 0.0}}}, "structure": {"cell": {"a": 2.71, "b": 3.728, "c": 13.499}, "sites": [["Fe", "2a", 0, 0, 0], ["Rh", "4i", 0, 0, 0.1992], ["Ir", "4i", 0, 0, 0.4031]], "relaxed_in": "r²SCAN", "starting_structure": "a calculated one from the Alexandria database"}, "ground_state": {"method": "r²SCAN", "program": "dft", "energy_above_hull_meV_per_atom": 55, "magnetic_order": "antiferromagnetic"}, "notes_on_the_results": {"notes": ["Spin–orbit coupling is added to the collinear state by second variation. In r²SCAN the spin moments within atomic spheres are Fe ±3.09, Rh ±0.21 μB.", "The easiest direction is [0.86 0 1]. Spins along b cost 0.43 meV per magnetic atom more, and along [1 0 −0.03], the hardest, 3.30. The barrier between the first two is K = 1.01 MJ/m³, to within about 0.09 from the k-points and how they are summed. The order has less symmetry than the crystal, and this is for the domain whose spins are reversed by the shortest step along [1 1 −1] and kept by that along [111].", "In meV per magnetic atom, the energy along b less that along [0.86 0 1] is made of +0.43 from spin–orbit coupling in second variation with smearing, +0.00 from removing the smearing and −0.01 from the dipolar fields between the atoms (without a sample's shape). Half the change in each element's spin–orbit energy is Fe +0.35, Rh +0.05, Ir −0.37. That splits what two elements cause together equally between them, and would add up to the first part if second order were exact. Here the shares add up to +0.04, which is far from it, so they are at best a rough guide to which element causes the anisotropy.", "Orbital moments are means over a site's atoms, projected on orthogonalised (Löwdin) atomic orbitals, in second variation, and positive where parallel to the atom's spin.", "The dipolar part is summed over the spin density of the run without spin–orbit coupling. It leaves out each atom's field on itself, taking an atom to be all the points that lie nearest to it.", "In its projected form, r²SCAN sees the spin density only along the direction that is being tested, so a tilt of the spins away from that direction has no exchange field.", "The finest k-mesh has 8,505 points. The directions' energies are summed on it by tetrahedra, which have no smearing but converge more slowly with the k-mesh. The density, the spin and orbital moments and the elements' shares have a Gaussian smearing of 0.1 eV. The PAW data and the cutoff, of 627 eV, are the defaults of the DFT code."]}, "run_times": {"this_property": ["r²SCAN single point (10 atoms, 315 k-points, spin-polarised): 17 s on 8 vCPUs (Intel Xeon).", "NumPy and SciPy, dipolar sum over the spin density: 3 s on 8 vCPUs (Intel Xeon).", "r²SCAN single point with force-theorem magnetic anisotropy, continued from the converged state, 2 runs (10 atoms, 315 k-points, spin-polarised): 5.2 min (2,520-point k-mesh for the non-self-consistent bands) and 14 min (8,505-point k-mesh for the non-self-consistent bands) on 8 vCPUs (Intel Xeon).", "Together these used 2.6 vCPU-hours."]}}